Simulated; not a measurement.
{"formula": "RbKPaBr6", "space_group": "P-31c", "property": "band gap", "method": {"name": "HSE06, without phonons or spin–orbit coupling", "program": "dft", "known_error": "We have no test on such magnets, and in our tests on four magnetic dioxides of actinides HSE06 missed the measured gap by 0.3 eV on average."}, "notes": ["HSE06's band edges were sought on its k-mesh, at points where the ground state's bands lie at or near their edges, and where its own levels pointed to a narrower gap. So a place that symmetry doesn't fix is usually taken from those bands, and is only rough.", "Spin–orbit coupling, which is left out, splits a partly filled f shell, and may change this gap markedly.", "Coordinates of k are in the reciprocal axes of the conventional cell.", "The remaining notes are on the crystal's structure and ground state.", "Few compounds of Pa have been made, so a missing competing phase is likelier than usual.", "A partly filled 5f shell has several states in r²SCAN, and a calculation can end in one that is up to 0.1 eV per atom above the lowest, with another gap and another ranking of the magnetic orders.", "r²SCAN puts the filled 5f levels of protactinium too high and the empty ones too low, so the real gap may be much wider than r²SCAN's, as it was by 1.5 to 2 eV in our tests of three dioxides.", "r²SCAN+rVV10 can choose the wrong magnetic order, or give one to a crystal that really has none."], "caution": "The crystal's structure or ground state is in some doubt; see the notes after the results.", "values": {"band_gap_eV": 3.41, "gap_type": "direct", "valence_top_at": "near k = (0.22, 0.22, 0.41)", "conduction_bottom_at": "near k = (0.22, 0.22, 0.41)", "least_direct_gap_eV": 3.41, "band_gap_with_spin_orbit_eV": null}, "structure": {"cell": {"a": 8.044, "c": 13.056}, "sites": [["Rb", "2b", 0, 0, 0], ["K", "2c", "1/3", "2/3", 0.25], ["Pa", "2d", "2/3", "1/3", 0.25], ["Br", "12i", 0.0424, 0.3867, 0.6266]], "relaxed_in": "r²SCAN+rVV10", "starting_structure": "a calculated one from the Alexandria database"}, "ground_state": {"method": "r²SCAN+rVV10", "program": "dft", "energy_above_hull_meV_per_atom": 43, "band_gap_eV": 1.29, "band_gap_with_spin_orbit_eV": 1.04, "magnetic_order": "ferromagnetic", "kind_of_order_is_decided_in_this_method": false}, "notes_on_the_results": {"notes": ["Both edges belong to the majority spin.", "The valence bands are as high at Γ, to within 0.01 eV.", "HSE06 with spin–orbit coupling isn't set up here for magnets. The change that the coupling makes in r²SCAN+rVV10 would leave a gap of 3.16 eV, but what it does to this partly filled shell there needn't hold in HSE06.", "The remaining notes are on the crystal's structure and ground state.", "The ground state's moments on protactinium are the spins alone, without the orbital moments that spin–orbit coupling brings. The real moments on protactinium, and their order, may be quite different, or they may vanish.", "The magnetic order is undecided, since the lowest states are too close to rank with confidence. The spins lie 8.0 Å or more apart and hardly couple, so they would be paramagnetic at all but the lowest temperatures."]}, "run_times": {"this_property": ["HSE06 single point with band energies (18 atoms, 12 k-points, bands at 3 k-points, spin-polarised): 6.5 min on 16 vCPUs (Intel Xeon).", "HSE06 single point with band energies (18 atoms, 12 k-points, bands at 3 k-points, spin-polarised): 3.7 min on 32 vCPUs (Intel Xeon).", "PBEsol+U single point, 2 runs (18 atoms, 2×2×2 k-mesh, spin-polarised): 24 to 30 s each on 4 vCPUs (Intel Xeon).", "PBEsol+U search for the lowest filling of the orbitals (18 atoms, 2×2×2 k-mesh, spin-polarised, light settings): 79 s on 4 vCPUs (Intel Xeon).", "Together these used 3.9 vCPU-hours."]}}